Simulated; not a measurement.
{"formula": "BaCu2Si2", "space_group": "I4/mmm", "property": "Bader charges", "method": {"name": "r²SCAN, with Bader's analysis of the density", "program": "our DFT code", "known_error": "In our tests on over 100 crystals, our DFT code's and VASP's mean charges of an element differed by 0.01 e in the median, and by about 0.3 e at most, in perchlorates, where our DFT code's match a calculation with all the electrons."}, "notes": ["A Bader charge is not an oxidation state: in a salt it's usually smaller, and in an alloy it also counts how the atoms share the space.", "Our own script averages the atoms' charges, and gives any maximum of the density on a bond between two like atoms of a non-metal or metalloid to those atoms.", "Electrons between the atoms, as in an electride, count as an atom's unless the density has a maximum there."], "structure": {"cell": {"a": 4.341, "c": 10.004}, "sites": [["Ba", "2a", 0, 0, 0], ["Cu", "4d", 0, 0.5, 0.25], ["Si", "4e", 0, 0, 0.3713]], "relaxed_in": "r²SCAN", "starting_structure": "a calculated one from the Open Quantum Materials Database"}, "values": {"mean_charges_e": {"Ba": 1.2, "Cu": -0.17, "Si": -0.42}, "mean_basin_volumes_Å3": {"Ba": 23.2, "Cu": 15.4, "Si": 20.1}}, "ground_state": {"method": "r²SCAN", "program": "our DFT code", "energy_above_hull_meV_per_atom": 94, "magnetic_order": "none"}, "run_times": {"this_property": ["Our DFT code, r²SCAN single point with Bader charges (5 atoms, 972 k-points): 12 s on 4 vCPUs (Intel Xeon)."]}}